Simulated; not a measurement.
{"formula": "GeS2", "space_group": "Ibam", "property": "lattice thermal conductivity", "of": {"temperature_K": 600}, "method": {"name": "the phonons' Boltzmann equation with three-phonon, four-phonon and isotope scattering, and wave-like tunnelling between branches, on forces from r²SCAN+rVV10", "program": "The DFT code, phono3py 4.13 and FourPhonon 1.3, with our own scripts for the force constants", "known_error": "In our test of r²SCAN+rVV10 near 300 K on 14 crystals of layers or chains, and none of molecules, it was typically a factor of 1.4 from the measured value, and mostly too high."}, "notes": ["The conductivity is a mean over directions, for the perfect lattice as it is at 0 K, whether or not that survives to this temperature.", "The force constants were fitted to the forces in 156 randomly displaced supercells, with Born charges found by perturbation theory with r²SCAN.", "The strongest bonds set the cubic forces' share, which says little of a loosely held atom.", "The carriers' medians are weighted by the heat that each mode carries, and that of the free path needn't be the product of the other two. These medians follow whichever modes still carry the heat, so more scattering can raise them.", "Branches are counted from the lowest at each wavevector.", "The phonons' mesh has 1,694 wavevectors, and a listed mode's share of the heat is that of all its equivalent wavevectors together. The modes nearest Γ also stand for the longer waves that the mesh misses, so their shares, and those of the lowest frequencies, depend on the mesh. The four-phonon rates are sampled at random, so the lifetime and share of a mode that is scattered mostly that way can be far off.", "Tunnelling between branches is in the conductivity, and is left out of the shares of the heat and of the medians.", "Wavevectors q are in the reciprocal axes of the conventional cell.", "The remaining notes are on the crystal's structure and ground state.", "The gap in r²SCAN+rVV10 is typically 20 to 30% too narrow, by our tests."], "caution": "Some of these results are doubtful; see the notes after them.", "values": {"conductivity_W_per_m_K": 3.0, "conductivity_by_axis_W_per_m_K": {"a": null, "b": null, "c": 8.2}, "isotopically_pure_conductivity_W_per_m_K": 3.1, "conductivity_in_100_nm_grains_W_per_m_K": 2.6, "frequency_below_which_heat_is_carried_in_100_nm_grains_cm-1": {"50%": 103, "90%": 238}, "percent_of_heat_by_the_lowest_three_branches_in_100_nm_grains": 37, "lattice_thermal_diffusivity_mm2_per_s": 2.0, "isochoric_heat_capacity_MJ_per_m3_K": 1.55, "heat_carriers": {"median_free_path_nm": 9.6, "median_speed_km_per_s": 5.2, "median_lifetime_ps": 2.1, "percent_of_heat_capacity_that_carries_half_the_heat": 3.2}, "frequency_below_which_heat_is_carried_cm-1": {"50%": 102, "90%": 234}, "percent_of_heat_by_frequency_cm-1": {"0 to 50": 32, "50 to 100": 13, "100 to 150": 22, "150 to 200": 14, "200 to 250": 12, "250 to 300": 3, "over 300": 4}, "percent_of_heat_by_branch": {"1": 7, "2": 11, "3": 24, "4": 2, "5": 1, "6": 10, "7 to 18": 46}, "modes_that_carry_the_most_heat": [{"branch": 3, "at": "q = (1/11, 1/7, 1/11)", "equivalent_wavevectors": 8, "frequency_cm-1": 36, "speed_km_per_s": 6.6, "lifetime_ps": 8.2, "percent_of_heat": 2.3}, {"branch": 3, "at": "q = (0, 1/7, 1/11)", "equivalent_wavevectors": 4, "frequency_cm-1": 36, "speed_km_per_s": 6.7, "lifetime_ps": 13, "percent_of_heat": 2.2}, {"branch": 3, "at": "q = (1/11, 0, 1/11)", "equivalent_wavevectors": 4, "frequency_cm-1": 36, "speed_km_per_s": 6.8, "lifetime_ps": 12, "percent_of_heat": 2.0}, {"branch": 3, "at": "q = (0, 0, 1/11)", "equivalent_wavevectors": 2, "frequency_cm-1": 35, "speed_km_per_s": 6.8, "lifetime_ps": 20, "percent_of_heat": 1.9}, {"branch": 3, "at": "q = (1/11, 1/7, 2/11)", "equivalent_wavevectors": 8, "frequency_cm-1": 70, "speed_km_per_s": 6.6, "lifetime_ps": 6.2, "percent_of_heat": 1.5}, {"branch": 3, "at": "q = (2/11, 1/7, 1/11)", "equivalent_wavevectors": 8, "frequency_cm-1": 36, "speed_km_per_s": 6.4, "lifetime_ps": 5.6, "percent_of_heat": 1.3}, {"branch": 3, "at": "q = (2/11, 0, 1/11)", "equivalent_wavevectors": 4, "frequency_cm-1": 36, "speed_km_per_s": 6.7, "lifetime_ps": 7.7, "percent_of_heat": 1.0}, {"branch": 3, "at": "q = (1/11, 2/7, 1/11)", "equivalent_wavevectors": 8, "frequency_cm-1": 38, "speed_km_per_s": 6.0, "lifetime_ps": 5.0, "percent_of_heat": 1.0}], "heat_capacity_weighted_anharmonic_linewidth_percent_of_frequency": 5.5, "that_linewidth_without_four_phonon_scattering_percent": 2.7, "cubic_forces_at_classical_thermal_displacements_percent_of_harmonic": 22, "four_phonon_percent_of_heat_carrying_phonons_scattering": 31, "tunnelling_percent_of_conductivity": 5}, "structure": {"cell": {"a": 5.999, "b": 8.789, "c": 5.859}, "sites": [["Ge", "4a", 0, 0, 0.25], ["S", "8j", 0.2075, 0.1283, 0]], "relaxed_in": "r²SCAN+rVV10", "starting_structure": "a calculated one from the Alexandria database"}, "ground_state": {"method": "r²SCAN+rVV10", "program": "dft", "energy_above_hull_meV_per_atom": 39, "magnetic_order": "none"}, "notes_on_the_results": {"notes": ["The lowest value by direction isn't settled, since much of it is tunnelling between modes, which this method overestimates across weakly bound layers or chains. So only the highest counts as a value.", "The conductivity would be 74% higher without four-phonon scattering, and 4% lower in the relaxation-time approximation. The rise without four-phonon scattering is more than those collisions' share suggests, partly since it rests on modes with little other scattering, which are sampled coarsely.", "Our own correction for the longest sound waves, which phono3py's mesh samples poorly, gives 4% of the conductivity.", "The grains' walls are taken to scatter every phonon. The conductivity in grains includes 0.15 W/(m K) of tunnelling, which was calculated again with the walls' scattering added to the modes' widths.", "Tunnelling isn't calculated again for the mean values without four-phonon scattering and with one isotope of each element, but is held at 0.15 W/(m K).", "By the fitted force constants, the lowest optical mode at Γ is 78 cm⁻¹, with 100% of its kinetic energy on S; and the lowest mode of the waves that double the cell, at q = (1/2, 1/2, 0), is 19 cm⁻¹, moving the atoms mostly along c, with 53% of its kinetic energy on Ge and 47% on S. Under 40 cm⁻¹ the fit can be off by tens of cm⁻¹, and can hide a weak instability. A mode can be low because its atoms are heavy, so these shares needn't show which atom is held most loosely.", "At 600 K its phonons are strongly damped. Heat then also shifts their frequencies, which is left out, and can change the value by a third or more.", "A separate calculation of its harmonic spectrum, by frozen waves, found no imaginary mode at its own wavevectors.", "The remaining notes are on the crystal's structure and ground state.", "The crystal lies 39 meV per atom above another structure of this formula, a measured one (COD 1528803) in space group I-42d, whose strongest bonds, judged by their lengths, form a three-dimensional network."]}, "run_times": {"this_property": ["Drawing of randomly displaced supercells: 1 s on 4 vCPUs (AMD EPYC).", "r²SCAN+rVV10 single point, 68 runs: from 4 s (30 atoms, 9 k-points) to 10 s (30 atoms, 12 k-points) on 16 vCPUs (AMD EPYC), summing to 8.3 min.", "r²SCAN+rVV10 single point, 92 runs: from 5 s (18 atoms, 12 k-points) to 17 s (24 atoms, 12 k-points) on 4 vCPUs (AMD EPYC), summing to 19 min.", "r²SCAN DFPT permittivity and Born charges with their ground state (6 atoms, 5×5×5 k-mesh, further k-points of its own for the field's response): 5 s on 16 vCPUs (AMD EPYC).", "phono3py and FourPhonon, phonon Boltzmann transport with three-phonon scattering and randomly sampled four-phonon processes, after a fit of force constants to given forces (6 atoms, 1,694 three-phonon q-points): 3.5 min on 16 vCPUs (AMD EPYC).", "Together these used 4.4 vCPU-hours."]}}